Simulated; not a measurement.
{"formula": "Mg3NF3", "space_group": "Pm-3m", "property": "spin–orbit splittings at the band edges", "method": {"name": "r²SCAN with spin–orbit coupling", "program": "dft", "known_error": "In our tests on 11 semiconductors with no atom heavier than tellurium, r²SCAN's split-off energies were typically 5% under the measured ones (in Carrier and Wei, arXiv:cond-mat/0403409), while its gaps are usually too narrow, and its spin splittings have had only one test against measurement (Sakano et al., arXiv:1205.3005)."}, "notes": ["The bands, and so the gap, were made self-consistent with spin–orbit coupling, with no atom moved.", "The crystal has an inversion, which with time reversal keeps every level twofold, so no band's spins are split.", "The remaining notes are on the crystal's structure and ground state.", "The gap in r²SCAN is typically 20 to 30% too narrow, by our tests."], "values": {"r²SCAN_gap_without_the_coupling_eV": 4.47, "r²SCAN_gap_with_the_coupling_eV": 4.47, "valence_top_at": "Γ", "conduction_bottom_at": "Γ", "valence_split_off_energy_eV": 0.012, "valence_spin_splitting_meV": 0, "valence_spin_splitting_coefficient_α_eV_Å": 0, "conduction_spin_splitting_meV": 0, "conduction_spin_splitting_coefficient_α_eV_Å": 0}, "structure": {"cell": {"a": 4.205}, "sites": [["Mg", "3c", 0, 0.5, 0.5], ["N", "1b", 0.5, 0.5, 0.5], ["F", "3d", 0.5, 0, 0]], "relaxed_in": "r²SCAN", "starting_structure": "a measured one from the Crystallography Open Database"}, "ground_state": {"method": "r²SCAN", "program": "dft", "energy_above_hull_meV_per_atom": 0, "magnetic_order": "none"}, "notes_on_the_results": {"notes": ["Without the coupling, the valence edge at Γ is a threefold level. With it, the edge there is fourfold, counting spins, and a twofold level lies 12 meV lower, which is the split-off energy.", "Without the coupling, the conduction edge isn't a threefold level that lies clear of the other bands, so it gets no split-off energy."]}, "run_times": {"this_property": ["r²SCAN+SOC single point with band energies (7 atoms, 128 k-points, with a search for the band edges): 9 s on 16 vCPUs (AMD EPYC)."]}}